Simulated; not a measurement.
{"material": "amorphous SiO₂/largely crystalline HfO₂ with an oxide layer of 75% P and 25% In", "family": "dipole layers between amorphous silica and largely crystalline hafnia", "design": {"dopant": "P", "codopant": "In", "share": 25}, "added_cations_1e14_per_cm2": {"In": 1.81, "P": 5.44}, "method": "Learned potentials made this structure. NEP89 quenched the two films, and PET-MAD relaxed them, and then, with every mass set to 25 u, melted the middle of the stack at 5000 K, held it at 3200 K for 4.5 ps, cooled it to 1400 K in 9 ps and then to 100 K, and relaxed it. r²SCAN at 500 eV (PAW, Γ point, dipole correction) then relaxed it for up to 12 steps, towards 0.12 eV/Å. Atoms tagged 0 stayed where the potentials put them, and those tagged 2 moved as one body. The undoped stacks' and crystalline oxides' values were calculated beforehand in the DFT code, with the same PAW files. A threshold shift is the vacuum step of a blank, which is the same stack with a layer of HfO₂, less this stack's. In trials with P alone, no chain of bonds joined the silica to the hafnia in 3 of 16 cells. The shift of such a cell is that of two separate faces with the oxide between them, and not of a bonded gate stack.", "check_against_measurements": "This method missed its check: for six elements, differences between mean shifts were 0.32 V off, where 0.25 was allowed and predicting no change gives 0.44. That supports a large change's direction, and not its size. The other quantities are unchecked. No measured shift was compared for In. No measured shift was compared for P.", "limits": "There is no silicon channel, gate metal or fixed charge, and the layer was put at the interface by hand. The potentials have no explicit long-range electrostatics. PET-MAD's energies favour large dipoles more than r²SCAN's do, so it probably exaggerates differences between layers. The slab's free faces can set its gap. The melt's height is fixed by an assumed volume for each oxide, which the added thickness mostly repeats.", "note": "This is one small glass. Its step scatters from glass to glass by 0.6 to 1.2 V, depending on the layer, so only the mean of many is a prediction. A state's shares are as the DFT code divides it among the atoms, and another division would give other shares.", "zero_of_the_shifts": "The blank only adds HfO₂ to HfO₂, which should shift nothing, yet its vacuum step lies 0.26 ± 0.05 V from that of the stack with no layer, for an unknown cause. So the zero of these shifts is unsure by about that much, and those from the blank were mostly more negative than the measured ones.", "threshold_shift_of_all_cells_V": {"mean": -0.354, "standard_error": 0.098, "cells": 124, "mean_from_the_stack_with_no_layer": -0.081}, "r2SCAN": {"vacuum_step_hafnia_less_silica_eV": -0.716, "slab_gap_eV": 3.985, "highest_filled_state_shares": {"O": 0.94, "Si": 0.0, "Hf": 0.06, "P": 0.0, "In": 0.0}, "lowest_empty_state_shares": {"O": 0.46, "Si": 0.0, "Hf": 0.44, "P": 0.01, "In": 0.08}, "threshold_shift_V": -0.973, "largest_force_left_eV_per_angstrom": 0.084, "dopants": {"In": {"effective_coordination_number": 4.66, "oxygen_bond_angstrom": 2.11, "share_of_its_oxygens_on_Si": 0.1, "share_of_its_oxygens_on_Hf": 0.4}, "P": {"effective_coordination_number": 3.89, "oxygen_bond_angstrom": 1.538, "share_of_its_oxygens_on_Si": 0.3, "share_of_its_oxygens_on_Hf": 0.39}}, "Si_O_Si_bridges": 44, "oxygens_on_one_Si": 8, "O_O_bonds": 0}, "structure_from_the_learned_potentials": {"cell_angstrom": [10.5, 10.5, 30.0], "elements": "O O O O O O O O O Si O O Si Si O Si Si Si O O O O O O O Si O O O O O Si O O O O O O O O O O Si Si Si O Si O O O Si O O O Si Si O O Si Si Si O Si O Si Si O O Si O Si Si O Hf O O O O O O O Hf Hf O O O Hf Hf O Hf O O O Hf Hf O Hf O O O Hf O O O O O O Hf O O O O Hf O O Hf O Hf Hf O O O O Hf O Hf O O O O O Hf O Hf Hf O Hf Hf O Hf O Hf O O P O O O O O O O O O O P O P P P O O O O O In In P O O", "tags": "10010001001010111010110111011000110111100011001000000010111011111011000022212112122111212112221111111212121121222111112212211211122222122122212211111111111111111111111111", "positions_angstrom": [[6.124, 1.886, 11.96], [7.977, 2.748, 6.897], [0.426, 9.484, 7.479], [5.05, 7.896, 12.796], [2.584, 2.646, 5.769], [4.185, 0.449, 6.23], [9.515, 9.741, 5.292], [1.711, 5.451, 9.987], [2.039, 4.202, 7.796], [7.746, 1.691, 8.092], [2.712, 10.346, 12.519], [6.371, 1.012, 7.635], [2.51, 0.757, 9.433], [0.568, 9.525, 5.853], [0.78, 2.701, 17.138], [5.297, 5.094, 9.751], [1.708, 5.819, 11.58], [9.56, 9.828, 8.267], [6.384, 10.247, 10.338], [1.297, 8.131, 5.355], [8.581, 6.162, 10.164], [4.103, 0.688, 9.628], [8.597, 4.931, 5.655], [8.871, 8.241, 11.924], [7.51, 2.056, 9.676], [2.643, 3.717, 13.867], [0.085, 3.268, 6.267], [8.303, 5.806, 12.741], [5.503, 6.377, 10.739], [8.351, 9.051, 7.511], [9.152, 0.88, 8.097], [5.559, 10.349, 6.888], [1.976, 4.688, 12.746], [0.215, 6.396, 11.828], [2.138, 6.81, 7.531], [0.262, 10.194, 11.986], [9.598, 9.408, 9.793], [3.887, 2.977, 13.093], [1.762, 1.502, 10.736], [9.245, 4.48, 8.239], [2.243, 1.184, 7.922], [7.773, 6.522, 7.606], [9.122, 6.646, 11.631], [4.428, 7.414, 11.421], [9.147, 3.828, 6.731], [1.614, 5.299, 5.472], [5.286, 3.244, 12.27], [8.038, 7.598, 5.27], [1.598, 0.23, 5.52], [6.657, 4.666, 8.866], [1.607, 3.85, 6.277], [4.051, 5.562, 8.789], [10.165, 6.702, 6.635], [6.602, 9.758, 5.749], [7.074, 1.089, 10.927], [1.216, 6.734, 6.196], [6.053, 9.149, 17.168], [6.377, 6.481, 14.481], [5.004, 9.828, 9.642], [2.69, 1.112, 6.352], [7.243, 5.299, 13.839], [2.947, 6.841, 11.724], [9.333, 9.681, 11.356], [4.286, 8.641, 10.41], [5.31, 7.699, 14.363], [8.066, 5.465, 8.787], [4.93, 3.897, 10.807], [8.366, 0.434, 11.667], [8.619, 6.443, 6.234], [5.19, 9.317, 8.12], [2.451, 5.576, 8.544], [8.099, 9.102, 5.9], [5.599, 3.982, 22.913], [4.129, 7.482, 24.3], [2.834, 2.235, 24.675], [6.928, 5.782, 20.978], [5.276, 9.232, 24.726], [0.847, 7.534, 15.604], [7.244, 5.679, 17.255], [8.129, 3.983, 22.723], [4.679, 5.088, 17.279], [6.716, 5.732, 23.204], [1.465, 2.235, 23.2], [1.639, 2.2, 21.04], [1.743, 0.874, 15.798], [9.7, 5.074, 17.226], [1.466, 9.234, 23.198], [0.439, 5.75, 18.845], [0.027, 2.232, 24.727], [3.257, 0.468, 20.651], [10.237, 7.697, 17.823], [2.834, 9.237, 24.673], [2.832, 5.738, 24.674], [4.129, 0.482, 24.303], [8.058, 4.047, 20.615], [7.146, 0.535, 18.762], [2.891, 4.01, 20.679], [7.042, 0.605, 15.848], [1.836, 9.288, 20.891], [4.233, 5.462, 20.217], [5.889, 9.221, 19.282], [2.879, 7.484, 22.716], [2.033, 0.69, 19.047], [5.274, 5.731, 24.726], [2.373, 9.299, 17.504], [8.083, 5.735, 24.68], [6.946, 2.339, 21.114], [5.992, 2.017, 19.444], [0.349, 3.984, 22.914], [6.951, 9.077, 21.033], [0.35, 7.484, 22.913], [0.027, 9.234, 24.726], [9.38, 7.483, 24.306], [10.154, 0.394, 18.493], [9.36, 2.912, 19.708], [5.846, 5.892, 18.854], [6.613, 3.887, 19.088], [0.788, 9.259, 19.106], [4.128, 3.981, 24.304], [8.129, 0.484, 22.721], [9.414, 5.711, 20.099], [8.085, 2.235, 24.681], [8.13, 7.482, 22.722], [3.138, 0.624, 17.231], [1.805, 5.784, 21.111], [6.716, 2.234, 23.206], [4.327, 9.226, 20.73], [9.843, 8.588, 20.233], [7.11, 7.533, 19.011], [2.879, 0.484, 22.717], [5.601, 0.484, 22.914], [9.382, 0.482, 24.304], [0.35, 0.484, 22.91], [1.464, 5.735, 23.2], [3.223, 7.378, 20.525], [5.276, 2.232, 24.73], [6.717, 9.233, 23.203], [0.546, 2.191, 19.152], [5.603, 7.482, 22.913], [9.379, 3.983, 24.307], [8.085, 9.236, 24.678], [8.275, 7.549, 20.646], [2.876, 3.984, 22.719], [0.026, 5.734, 24.728], [5.959, 10.041, 15.948], [1.887, 9.824, 10.055], [4.562, 7.548, 18.883], [4.216, 2.374, 20.506], [8.165, 4.736, 15.137], [6.273, 4.177, 13.187], [9.546, 9.324, 16.048], [3.425, 4.372, 15.179], [4.574, 0.473, 18.864], [4.589, 0.251, 15.921], [4.043, 7.462, 15.266], [1.695, 0.037, 11.496], [2.242, 5.334, 17.119], [3.432, 4.376, 16.767], [10.068, 7.944, 16.295], [0.731, 2.028, 15.75], [8.89, 6.969, 15.827], [1.82, 7.283, 19.036], [6.078, 9.124, 14.703], [1.333, 2.951, 14.579], [3.435, 2.926, 17.278], [8.666, 0.467, 17.081], [2.701, 7.427, 16.734], [8.481, 5.553, 16.442], [1.45, 4.06, 19.236], [9.801, 1.62, 15.504]]}, "structure_after_r2SCAN": {"cell_angstrom": [10.5, 10.5, 30.0], "elements": "O O O O O O O O O Si O O Si Si O Si Si Si O O O O O O O Si O O O O O Si O O O O O O O O O O Si Si Si O Si O O O Si O O O Si Si O O Si Si Si O Si O Si Si O O Si O Si Si O Hf O O O O O O O Hf Hf O O O Hf Hf O Hf O O O Hf Hf O Hf O O O Hf O O O O O O Hf O O O O Hf O O Hf O Hf Hf O O O O Hf O Hf O O O O O Hf O Hf Hf O Hf Hf O Hf O Hf O O P O O O O O O O O O O P O P P P O O O O O In In P O O", "tags": "10010001001010111010110111011000110111100011001000000010111011111011000022212112122111212112221111111212121121222111112212211211122222122122212211111111111111111111111111", "positions_angstrom": [[6.178, 1.872, 11.952], [7.977, 2.748, 6.897], [0.426, 9.484, 7.479], [5.165, 7.983, 12.656], [2.584, 2.646, 5.769], [4.185, 0.449, 6.23], [9.515, 9.741, 5.292], [1.672, 5.522, 9.941], [2.039, 4.202, 7.796], [7.746, 1.691, 8.092], [2.743, 10.257, 12.484], [6.371, 1.012, 7.635], [2.517, 0.747, 9.432], [0.568, 9.525, 5.853], [0.927, 2.885, 16.812], [5.303, 5.094, 9.732], [1.735, 5.938, 11.502], [9.56, 9.828, 8.267], [6.412, 10.252, 10.314], [1.297, 8.131, 5.355], [8.642, 6.232, 10.088], [4.114, 0.709, 9.611], [8.597, 4.931, 5.655], [8.83, 8.24, 11.913], [7.524, 2.066, 9.67], [2.748, 3.822, 13.657], [0.085, 3.268, 6.267], [8.416, 5.672, 12.557], [5.523, 6.379, 10.699], [8.351, 9.051, 7.511], [9.152, 0.88, 8.097], [5.559, 10.349, 6.888], [2.064, 4.738, 12.532], [0.271, 6.548, 11.783], [2.138, 6.81, 7.531], [0.29, 10.13, 11.98], [9.609, 9.399, 9.79], [3.942, 2.954, 12.978], [1.776, 1.462, 10.753], [9.245, 4.48, 8.239], [2.243, 1.184, 7.922], [7.773, 6.522, 7.606], [9.17, 6.676, 11.562], [4.471, 7.453, 11.349], [9.147, 3.828, 6.731], [1.614, 5.299, 5.472], [5.358, 3.24, 12.22], [8.038, 7.598, 5.27], [1.598, 0.23, 5.52], [6.657, 4.666, 8.866], [1.607, 3.85, 6.277], [4.051, 5.562, 8.789], [10.165, 6.702, 6.635], [6.602, 9.758, 5.749], [7.115, 1.082, 10.913], [1.216, 6.734, 6.196], [6.398, 9.406, 16.801], [6.628, 6.583, 14.257], [5.022, 9.857, 9.628], [2.69, 1.112, 6.352], [7.371, 5.284, 13.707], [2.983, 6.931, 11.669], [9.346, 9.667, 11.356], [4.283, 8.658, 10.335], [5.606, 7.834, 14.177], [8.066, 5.465, 8.787], [4.98, 3.881, 10.765], [8.41, 0.443, 11.648], [8.619, 6.443, 6.234], [5.19, 9.317, 8.12], [2.451, 5.576, 8.544], [8.099, 9.102, 5.9], [5.867, 4.243, 22.493], [4.398, 7.743, 23.88], [3.102, 2.496, 24.255], [7.147, 6.044, 20.552], [5.544, 9.493, 24.306], [1.154, 7.801, 15.212], [7.529, 6.01, 16.938], [8.397, 4.244, 22.303], [4.928, 5.253, 16.926], [6.984, 5.993, 22.784], [1.733, 2.496, 22.78], [1.906, 2.434, 20.647], [1.92, 1.046, 15.49], [9.924, 5.2, 17.0], [1.734, 9.495, 22.778], [0.722, 5.992, 18.588], [0.295, 2.493, 24.307], [3.509, 0.73, 20.236], [10.513, 7.836, 17.419], [3.103, 9.498, 24.253], [3.101, 5.999, 24.254], [4.397, 0.743, 23.883], [8.303, 4.305, 20.209], [7.398, 0.794, 18.378], [3.148, 4.25, 20.264], [7.258, 0.862, 15.434], [2.098, 9.551, 20.48], [4.467, 5.724, 19.834], [6.167, 9.495, 18.893], [3.147, 7.745, 22.296], [2.274, 0.938, 18.644], [5.542, 5.992, 24.306], [2.624, 9.539, 17.148], [8.352, 5.996, 24.26], [7.169, 2.599, 20.696], [6.244, 2.297, 19.023], [0.617, 4.245, 22.494], [7.239, 9.356, 20.626], [0.618, 7.745, 22.493], [0.296, 9.495, 24.306], [9.648, 7.744, 23.886], [10.372, 0.582, 18.116], [9.576, 3.117, 19.358], [6.103, 6.162, 18.479], [6.879, 4.147, 18.669], [1.052, 9.503, 18.7], [4.396, 4.242, 23.884], [8.398, 0.744, 22.301], [9.644, 5.938, 19.774], [8.354, 2.496, 24.261], [8.399, 7.743, 22.302], [3.403, 0.835, 16.838], [2.013, 6.038, 20.659], [6.985, 2.495, 22.786], [4.593, 9.495, 20.328], [10.143, 8.745, 19.816], [7.362, 7.813, 18.626], [3.147, 0.745, 22.297], [5.869, 0.745, 22.494], [9.65, 0.743, 23.884], [0.619, 0.744, 22.49], [1.733, 5.996, 22.78], [3.502, 7.648, 20.125], [5.544, 2.494, 24.31], [6.985, 9.494, 22.783], [0.755, 2.395, 18.804], [5.871, 7.744, 22.492], [9.647, 4.244, 23.887], [8.353, 9.497, 24.258], [8.528, 7.794, 20.241], [3.145, 4.245, 22.299], [0.295, 5.995, 24.308], [6.232, 10.248, 15.553], [1.895, 9.804, 10.018], [4.82, 7.804, 18.487], [4.461, 2.644, 20.069], [8.337, 4.752, 14.976], [6.321, 4.185, 13.147], [9.683, 9.415, 15.661], [3.561, 4.606, 14.861], [4.826, 0.728, 18.454], [4.823, 0.377, 15.512], [4.43, 7.667, 15.191], [1.716, -0.019, 11.482], [2.481, 5.549, 16.837], [3.649, 4.591, 16.443], [10.334, 8.085, 15.893], [0.878, 2.165, 15.463], [9.28, 6.986, 15.38], [2.109, 7.539, 18.64], [6.413, 9.269, 14.361], [1.43, 3.11, 14.32], [3.63, 3.125, 16.906], [8.868, 0.6, 16.7], [2.92, 7.64, 16.456], [8.759, 5.694, 16.165], [1.672, 4.252, 18.867], [9.965, 1.738, 15.183]]}, "run_times": ["melt and quench of 2 cells with the learned potential PET-MAD, 64 runs (170 atoms): 2,141 to 4,055 s each on 4 vCPUs (AMD EPYC, Intel Xeon).", "r²SCAN relaxation, 128 runs (170 atoms): 120 to 1,456 s each on 16 vCPUs (AMD EPYC, Intel Xeon).", "HSE06 single point, 4 runs (170 atoms): 403 to 1,291 s each on 16 vCPUs (AMD EPYC, Intel Xeon)."]}